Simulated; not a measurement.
{"material": "amorphous Hf₀.₆Al₀.₄O₁.₈ on SiGe", "family": "amorphous oxides melted in DFT on cubic channels", "design": {"channel": "SiGe", "host": "Hf", "guest": "Al", "share": 0.4, "nitrogen": 0}, "what": "one periodic stack of amorphous Hf₀.₆Al₀.₄O₁.₈ and SiGe(001), with two interfaces", "formula": "Al18Hf27Ge44O97Si44", "method": "A stack is periodic, with two abrupt interfaces on SiGe(001), and has no native oxide, interlayer, hydrogen or fixed charge. The insulator has just enough extra anions to take the electrons of the faces' cut bonds. The channel is an unstrained, ordered cell of eight atoms, and not a random alloy. The insulator was first melted and quenched between the faces by the learned potential PET-MAD. It was melted again by Langevin dynamics in r²SCAN (420 eV, Γ point, steps of 3 fs, every mass set to 25 u), for 3.6 ps at 4500 K, and cooled over 8.1 ps. The channel was held as the potential had left it, and its outer three planes were freed below 1100 K. Then r²SCAN relaxed it for up to about eight steps at one k-point, with the channel's inner planes held, and lined up the two sides by the potentials at their atoms. The insulator's edges are medians over 6 cells of the glass alone, which PET-MAD quenched and r²SCAN relaxed. They are from PBE0 with 1/ε∞ of exact exchange, in one snapshot of PET-MAD's zero-point and 300 K vibrations. The channel's edges are HSE06's at r²SCAN's lattice, with the valence edge raised as spin–orbit coupling raises r²SCAN's. The code is our DFT code, but for the channel's lattice and spin–orbit shift and the glass's ε∞, which are VASP's.", "check_against_measurements": {"summary": "This method failed its check, on eight pairs whose measured values were already known, all by internal photoemission in one group. The insulator's conduction edge over the channel's valence edge was 0.46 eV off about its mean miss (root mean square), where 0.35 was asked. The same stacks gave about 0.6 without the DFT melt, and one value for every pair would give 0.22. The edge lay 0.4 eV too low on silicon, on average, with ZrO₂'s 0.9 eV too low, and 0.4 eV too high on Ge and GaAs. Barriers for holes weren't scored. The channel's gap, which the barrier for electrons subtracts, is unchecked, as are the density, the permittivity and the bonds.", "properties": {}}, "caveats": ["The channel's faces keep much of the shape that the potential gave them. In trials, about three quarters of silicon's bonds to the insulator outlasted the DFT melt, and a third of Ge's and GaAs's. A silica-rich glass may melt only in part, as half or more of a silica layer's bonds outlasted it too.", "A stack has a gap if r²SCAN gives it over 0.3 eV at its one k-point. The others are averaged in, and the mean is unsound if they are the majority.", "By our own rule, a cell is partly crystallised if its cations' strongest Bragg peak is over half a perfect crystal's. Glassy ones have 0.15 to 0.4 of it, and some lie between.", "The hybrid's gaps of these glasses can miss those of real films by about 2 eV either way. Silica's is 9.9 eV against a measured 8.9 (Afanas'ev and Stesmans, 2000)."], "this_stack": {"electron_barrier_ev": 2.021, "hole_barrier_ev": 3.678, "r2scan_gap_at_one_k_point_ev": 0.484}, "mean_of_all_stacks": {"electron_barrier_ev": 2.24, "hole_barrier_ev": 3.463, "percent_with_a_gap": 50.0}, "partly_crystallised": false, "strongest_bragg_peak_of_the_cations": 0.264, "mean_atom_of_the_channel_faces": {"bonds_to_insulator_anions": 1.938, "bonds_to_insulator_cations": 0.0, "bonds_along_the_face": 0.0, "share_with_under_four_bonds": 0.188}, "largest_force_left_ev_angstrom": 0.165, "without_the_dft_melt": {"electron_barrier_ev": 3.019, "hole_barrier_ev": 2.682}, "share_of_face_bonds_that_outlasted_the_dft_melt": 0.6, "share_of_insulator_bonds_that_outlasted_it": 0.13, "oxygen_oxygen_bonds": 0, "structure_from_learned_potential": {"lattice_angstrom": [[11.106, 0.0, 0.0], [0.0, 11.106, 0.0], [0.0, 0.0, 30.723]], "sites_fractional": [["Si", 0.0242, 0.0108, 0.456], ["Ge", 0.2315, 0.2243, 0.4498], ["Si", 0.0316, 0.5155, 0.4478], ["Ge", 0.2463, 0.7192, 0.4549], ["Si", 0.5424, 0.993, 0.4598], ["Ge", 0.7418, 0.2131, 0.4492], ["Si", 0.5277, 0.5291, 0.4594], ["Ge", 0.7567, 0.7268, 0.4516], ["Si", 0.126, 0.3689, 0.4042], ["Ge", 0.392, 0.109, 0.4137], ["Si", 0.1293, 0.8716, 0.4114], ["Ge", 0.3882, 0.6155, 0.4074], ["Si", 0.6228, 0.3752, 0.4142], ["Ge", 0.8912, 0.1111, 0.4049], ["Si", 0.6395, 0.8739, 0.4074], ["Ge", 0.8888, 0.6156, 0.4036], ["Si", 0.0013, 0.2497, 0.3606], ["Ge", 0.2528, 0.9982, 0.3647], ["Si", 0.0067, 0.7537, 0.3624], ["Ge", 0.2508, 0.4989, 0.3615], ["Si", 0.502, 0.2494, 0.3661], ["Ge", 0.7515, 0.0002, 0.3603], ["Si", 0.507, 0.7516, 0.3633], ["Ge", 0.7447, 0.4951, 0.3631], ["Si", 0.1223, 0.125, 0.3163], ["Ge", 0.3778, 0.375, 0.3163], ["Si", 0.1223, 0.625, 0.3163], ["Ge", 0.3778, 0.875, 0.3163], ["Si", 0.6223, 0.125, 0.3163], ["Ge", 0.8778, 0.375, 0.3163], ["Si", 0.6223, 0.625, 0.3163], ["Ge", 0.8778, 0.875, 0.3163], ["Si", 0.0027, 0.0, 0.2711], ["Ge", 0.2472, 0.25, 0.2711], ["Si", 0.0027, 0.5, 0.2711], ["Ge", 0.2472, 0.75, 0.2711], ["Si", 0.5027, 0.0, 0.2711], ["Ge", 0.7472, 0.25, 0.2711], ["Si", 0.5027, 0.5, 0.2711], ["Ge", 0.7472, 0.75, 0.2711], ["Si", 0.1223, 0.375, 0.2259], ["Ge", 0.3778, 0.125, 0.2259], ["Si", 0.1223, 0.875, 0.2259], ["Ge", 0.3778, 0.625, 0.2259], ["Si", 0.6223, 0.375, 0.2259], ["Ge", 0.8778, 0.125, 0.2259], ["Si", 0.6223, 0.875, 0.2259], ["Ge", 0.8778, 0.625, 0.2259], ["Si", 0.0027, 0.25, 0.1807], ["Ge", 0.2472, 0.0, 0.1807], ["Si", 0.0027, 0.75, 0.1807], ["Ge", 0.2472, 0.5, 0.1807], ["Si", 0.5027, 0.25, 0.1807], ["Ge", 0.7472, 0.0, 0.1807], ["Si", 0.5027, 0.75, 0.1807], ["Ge", 0.7472, 0.5, 0.1807], ["Si", 0.1223, 0.125, 0.1356], ["Ge", 0.3778, 0.375, 0.1356], ["Si", 0.1223, 0.625, 0.1356], ["Ge", 0.3778, 0.875, 0.1356], ["Si", 0.6223, 0.125, 0.1356], ["Ge", 0.8778, 0.375, 0.1356], ["Si", 0.6223, 0.625, 0.1356], ["Ge", 0.8778, 0.875, 0.1356], ["Si", 0.9989, 0.0064, 0.0896], ["Ge", 0.2516, 0.2461, 0.0883], ["Si", 0.9971, 0.5044, 0.0908], ["Ge", 0.2471, 0.7511, 0.0896], ["Si", 0.5049, 0.0037, 0.089], ["Ge", 0.7361, 0.2584, 0.0901], ["Si", 0.5002, 0.5064, 0.089], ["Ge", 0.7425, 0.7531, 0.0896], ["Si", 0.1137, 0.3724, 0.0484], ["Ge", 0.3985, 0.1404, 0.0396], ["Si", 0.1193, 0.8773, 0.0459], ["Ge", 0.3769, 0.6291, 0.0416], ["Si", 0.6262, 0.3957, 0.0425], ["Ge", 0.8637, 0.1324, 0.0462], ["Si", 0.5992, 0.8581, 0.0441], ["Ge", 0.8698, 0.626, 0.0441], ["Si", 0.9936, 0.2518, 0.002], ["Ge", 0.2779, 0.9795, 0.0034], ["Si", 0.0078, 0.7421, 0.0008], ["Ge", 0.215, 0.5167, 0.0015], ["Si", 0.4915, 0.3083, 0.9909], ["Ge", 0.7394, 0.9845, 0.0066], ["Si", 0.4449, 0.7226, 0.9749], ["Ge", 0.7508, 0.5118, 0.9875], ["Al", 0.5656, 0.3388, 0.9005], ["O", 0.4746, 0.8251, 0.8754], ["O", 0.7806, 0.4887, 0.7562], ["O", 0.3849, 0.8644, 0.9742], ["O", 0.4147, 0.6418, 0.5787], ["Hf", 0.093, 0.9286, 0.8387], ["O", 0.1551, 0.6858, 0.7336], ["O", 0.6363, 0.1017, 0.4779], ["O", 0.4614, 0.1726, 0.7149], ["O", 0.8744, 0.3828, 0.6663], ["O", 0.0582, 0.8526, 0.7768], ["Al", 0.7043, 0.9379, 0.8089], ["Hf", 0.3502, 0.7153, 0.6466], ["O", 0.1988, 0.0296, 0.633], ["O", 0.0627, 0.1351, 0.9837], ["O", 0.3139, 0.7218, 0.5091], ["O", 0.7973, 0.6422, 0.6348], ["O", 0.943, 0.4979, 0.8838], ["Hf", 0.9073, 0.3712, 0.7356], ["O", 0.722, 0.8502, 0.6449], ["Hf", 0.4434, 0.9108, 0.8096], ["O", 0.999, 0.2035, 0.7198], ["O", 0.2615, 0.845, 0.6835], ["O", 0.0203, 0.5157, 0.7198], ["O", 0.2385, 0.0205, 0.9483], ["O", 0.6106, 0.6541, 0.469], ["O", 0.4397, 0.1252, 0.6384], ["Hf", 0.8609, 0.8911, 0.9053], ["O", 0.9471, 0.9472, 0.4932], ["O", 0.8754, 0.7843, 0.7037], ["Al", 0.3937, 0.5992, 0.7976], ["Hf", 0.0411, 0.0477, 0.6782], ["O", 0.1887, 0.0498, 0.7224], ["O", 0.0613, 0.9876, 0.5691], ["Hf", 0.5438, 0.276, 0.6604], ["O", 0.3592, 0.6562, 0.9388], ["O", 0.2119, 0.4921, 0.5543], ["O", 0.1926, 0.429, 0.861], ["O", 0.2186, 0.7625, 0.594], ["O", 0.6119, 0.9984, 0.6913], ["O", 0.5711, 0.2598, 0.9508], ["Al", 0.1383, 0.8923, 0.6091], ["O", 0.0136, 0.0057, 0.8974], ["O", 0.4541, 0.3305, 0.6007], ["O", 0.4819, 0.5217, 0.5097], ["Hf", 0.9763, 0.6942, 0.7502], ["Al", 0.2114, 0.3405, 0.5431], ["O", 0.3811, 0.634, 0.7098], ["Al", 0.8811, 0.7908, 0.6438], ["O", 0.8945, 0.7881, 0.5803], ["O", 0.0248, 0.5949, 0.8077], ["O", 0.5361, 0.6612, 0.6484], ["Hf", 0.3388, 0.9036, 0.9066], ["O", 0.5839, 0.8303, 0.5787], ["Al", 0.7245, 0.8722, 0.7084], ["O", 0.7616, 0.9836, 0.9521], ["O", 0.5741, 0.0395, 0.802], ["Hf", 0.8803, 0.6423, 0.8503], ["O", 0.6956, 0.2432, 0.6944], ["O", 0.1435, 0.2249, 0.9026], ["Hf", 0.2362, 0.8403, 0.7508], ["O", 0.1095, 0.641, 0.993], ["Hf", 0.6742, 0.3894, 0.8015], ["O", 0.4821, 0.4053, 0.7017], ["Hf", 0.831, 0.2045, 0.6476], ["O", 0.0182, 0.173, 0.6319], ["O", 0.6097, 0.8047, 0.8102], ["Hf", 0.0618, 0.3953, 0.9103], ["O", 0.5215, 0.0916, 0.5605], ["O", 0.6354, 0.3408, 0.5384], ["O", 0.281, 0.3088, 0.4938], ["O", 0.8172, 0.725, 0.504], ["O", 0.2588, 0.9358, 0.8084], ["Al", 0.1327, 0.4781, 0.8095], ["O", 0.7502, 0.9711, 0.7552], ["Hf", 0.5517, 0.4592, 0.5708], ["Al", 0.6753, 0.6739, 0.7841], ["O", 0.26, 0.205, 0.5738], ["O", 0.8711, 0.5061, 0.5726], ["O", 0.9707, 0.7953, 0.8622], ["Hf", 0.5906, 0.9808, 0.6229], ["O", 0.5779, 0.7162, 0.954], ["O", 0.9463, 0.809, 0.9612], ["Hf", 0.3604, 0.0104, 0.6849], ["O", 0.7594, 0.7314, 0.8942], ["O", 0.7863, 0.0147, 0.5621], ["Hf", 0.282, 0.2059, 0.8552], ["O", 0.0209, 0.8757, 0.6473], ["Al", 0.2629, 0.6377, 0.5579], ["O", 0.2506, 0.3333, 0.7212], ["Al", 0.4025, 0.3003, 0.7452], ["O", 0.4041, 0.9404, 0.7434], ["Hf", 0.546, 0.58, 0.7072], ["O", 0.364, 0.7494, 0.7876], ["O", 0.3874, 0.3994, 0.9752], ["O", 0.2686, 0.5123, 0.7799], ["O", 0.1917, 0.4751, 0.9443], ["Hf", 0.6911, 0.1627, 0.5499], ["O", 0.2393, 0.5718, 0.6509], ["O", 0.1252, 0.1203, 0.8208], ["Al", 0.1173, 0.1358, 0.5882], ["O", 0.6704, 0.3261, 0.8605], ["Al", 0.9157, 0.9309, 0.5496], ["O", 0.8309, 0.7187, 0.7907], ["O", 0.8177, 0.2322, 0.5002], ["O", 0.7766, 0.2562, 0.7731], ["O", 0.4396, 0.8945, 0.6407], ["Al", 0.6535, 0.7195, 0.6166], ["O", 0.1976, 0.8425, 0.8817], ["O", 0.5043, 0.8899, 0.4944], ["O", 0.3128, 0.2422, 0.7924], ["O", 0.7879, 0.9656, 0.8542], ["O", 0.9581, 0.4533, 0.4866], ["O", 0.8289, 0.2621, 0.5844], ["Al", 0.8244, 0.6569, 0.5554], ["O", 0.664, 0.1578, 0.6199], ["O", 0.3656, 0.0525, 0.8699], ["O", 0.4071, 0.3192, 0.8837], ["Hf", 0.1458, 0.205, 0.7619], ["O", 0.6498, 0.7266, 0.7273], ["O", 0.9561, 0.3415, 0.9626], ["O", 0.4161, 0.5867, 0.8539], ["Al", 0.4103, 0.1803, 0.5856], ["Al", 0.1023, 0.0924, 0.9313], ["O", 0.6958, 0.5783, 0.8361], ["O", 0.0653, 0.2717, 0.5514], ["O", 0.8614, 0.0448, 0.6745], ["Hf", 0.5112, 0.7335, 0.53], ["Hf", 0.6403, 0.1326, 0.7463], ["O", 0.5417, 0.561, 0.7753], ["Hf", 0.2086, 0.5195, 0.7107], ["O", 0.6596, 0.6266, 0.5647], ["O", 0.0525, 0.3559, 0.7835], ["Hf", 0.355, 0.4922, 0.9057], ["O", 0.1277, 0.6129, 0.4667], ["O", 0.1212, 0.1141, 0.4705], ["O", 0.5452, 0.4978, 0.9121], ["Hf", 0.5857, 0.6693, 0.8863], ["Al", 0.8066, 0.4829, 0.6282], ["O", 0.5428, 0.2956, 0.7757], ["Hf", 0.9129, 0.3519, 0.5372], ["O", 0.6526, 0.4328, 0.6285]]}, "structure_after_r2scan_melt": {"lattice_angstrom": [[11.106, 0.0, 0.0], [0.0, 11.106, 0.0], [0.0, 0.0, 30.723]], "sites_fractional": [["Si", 0.0079, 0.0296, 0.4572], ["Ge", 0.2324, 0.2354, 0.4679], ["Si", 0.0179, 0.5277, 0.4532], ["Ge", 0.2224, 0.7414, 0.4488], ["Si", 0.5325, 0.0054, 0.4541], ["Ge", 0.7325, 0.2241, 0.4582], ["Si", 0.516, 0.5656, 0.4545], ["Ge", 0.7516, 0.733, 0.4468], ["Si", 0.1221, 0.3725, 0.4104], ["Ge", 0.3757, 0.1241, 0.4122], ["Si", 0.1058, 0.8855, 0.4093], ["Ge", 0.3704, 0.6365, 0.4053], ["Si", 0.6217, 0.358, 0.4121], ["Ge", 0.879, 0.1331, 0.4084], ["Si", 0.6327, 0.8806, 0.4038], ["Ge", 0.8896, 0.6207, 0.4012], ["Si", 0.0022, 0.2533, 0.3627], ["Ge", 0.2481, 0.0001, 0.365], ["Si", 0.0036, 0.7544, 0.3602], ["Ge", 0.2441, 0.4982, 0.3628], ["Si", 0.4972, 0.2421, 0.363], ["Ge", 0.7542, 0.0079, 0.3609], ["Si", 0.5039, 0.755, 0.3613], ["Ge", 0.7444, 0.4945, 0.3643], ["Si", 0.1223, 0.125, 0.3163], ["Ge", 0.3778, 0.375, 0.3163], ["Si", 0.1223, 0.625, 0.3163], ["Ge", 0.3778, 0.875, 0.3163], ["Si", 0.6223, 0.125, 0.3163], ["Ge", 0.8778, 0.375, 0.3163], ["Si", 0.6223, 0.625, 0.3163], ["Ge", 0.8778, 0.875, 0.3163], ["Si", 0.0027, 0.0, 0.2711], ["Ge", 0.2472, 0.25, 0.2711], ["Si", 0.0027, 0.5, 0.2711], ["Ge", 0.2472, 0.75, 0.2711], ["Si", 0.5027, 0.0, 0.2711], ["Ge", 0.7472, 0.25, 0.2711], ["Si", 0.5027, 0.5, 0.2711], ["Ge", 0.7472, 0.75, 0.2711], ["Si", 0.1223, 0.375, 0.2259], ["Ge", 0.3778, 0.125, 0.2259], ["Si", 0.1223, 0.875, 0.2259], ["Ge", 0.3778, 0.625, 0.2259], ["Si", 0.6223, 0.375, 0.2259], ["Ge", 0.8778, 0.125, 0.2259], ["Si", 0.6223, 0.875, 0.2259], ["Ge", 0.8778, 0.625, 0.2259], ["Si", 0.0027, 0.25, 0.1807], ["Ge", 0.2472, 0.0, 0.1807], ["Si", 0.0027, 0.75, 0.1807], ["Ge", 0.2472, 0.5, 0.1807], ["Si", 0.5027, 0.25, 0.1807], ["Ge", 0.7472, 0.0, 0.1807], ["Si", 0.5027, 0.75, 0.1807], ["Ge", 0.7472, 0.5, 0.1807], ["Si", 0.1223, 0.125, 0.1356], ["Ge", 0.3778, 0.375, 0.1356], ["Si", 0.1223, 0.625, 0.1356], ["Ge", 0.3778, 0.875, 0.1356], ["Si", 0.6223, 0.125, 0.1356], ["Ge", 0.8778, 0.375, 0.1356], ["Si", 0.6223, 0.625, 0.1356], ["Ge", 0.8778, 0.875, 0.1356], ["Si", 0.0071, 0.9979, 0.0915], ["Ge", 0.2492, 0.2466, 0.0895], ["Si", 0.9971, 0.5049, 0.089], ["Ge", 0.248, 0.7498, 0.0904], ["Si", 0.4975, 0.0051, 0.0906], ["Ge", 0.7454, 0.2523, 0.0916], ["Si", 0.506, 0.4989, 0.0862], ["Ge", 0.7459, 0.7459, 0.0871], ["Si", 0.1195, 0.3762, 0.0468], ["Ge", 0.3762, 0.1224, 0.0404], ["Si", 0.1264, 0.8742, 0.0445], ["Ge", 0.3763, 0.6205, 0.0437], ["Si", 0.6319, 0.3731, 0.0407], ["Ge", 0.8844, 0.1313, 0.0514], ["Si", 0.6161, 0.8836, 0.0473], ["Ge", 0.8777, 0.6242, 0.0372], ["Si", 0.9953, 0.2579, 0.0041], ["Ge", 0.2402, 0.0037, 0.9962], ["Si", 0.037, 0.729, 0.9966], ["Ge", 0.2411, 0.4998, 0.001], ["Si", 0.4866, 0.2703, 0.9976], ["Ge", 0.7558, 0.0043, 0.0098], ["Si", 0.4571, 0.7298, 0.9842], ["Ge", 0.7635, 0.4813, 0.989], ["Al", 0.3279, 0.1165, 0.8683], ["O", 0.202, 0.464, 0.8584], ["O", 0.2662, 0.2604, 0.7627], ["O", 0.5351, 0.8404, 0.005], ["O", 0.8933, 0.7383, 0.6474], ["Hf", 0.0046, 0.7831, 0.788], ["O", 0.724, 0.0481, 0.7522], ["O", 0.624, 0.1078, 0.4711], ["O", 0.7383, 0.9784, 0.8942], ["O", 0.7801, 0.9618, 0.662], ["O", 0.431, 0.9023, 0.7396], ["Al", 0.1427, 0.5456, 0.9047], ["Hf", 0.3126, 0.7395, 0.6129], ["O", 0.5718, 0.0927, 0.644], ["O", 0.0787, 0.1765, 0.9723], ["O", 0.2816, 0.7831, 0.4989], ["O", 0.6951, 0.5441, 0.7689], ["O", 0.1794, 0.7427, 0.7678], ["Hf", 0.1062, 0.4889, 0.7128], ["O", 0.4412, 0.5981, 0.6282], ["Hf", 0.473, 0.8993, 0.8538], ["O", 0.2924, 0.7789, 0.6785], ["O", 0.0358, 0.1963, 0.7857], ["O", 0.9478, 0.1127, 0.7159], ["O", 0.8967, 0.3408, 0.9756], ["O", 0.4975, 0.6252, 0.5034], ["O", 0.7727, 0.1208, 0.5752], ["Hf", 0.8719, 0.8672, 0.9142], ["O", 0.1242, 0.113, 0.4645], ["O", 0.5047, 0.3807, 0.7372], ["Al", 0.6454, 0.3739, 0.8592], ["Hf", 0.1938, 0.9443, 0.6604], ["O", 0.8952, 0.8886, 0.7508], ["O", 0.1524, 0.385, 0.6052], ["Hf", 0.3287, 0.4492, 0.6194], ["O", 0.546, 0.6459, 0.9553], ["O", 0.349, 0.9403, 0.62], ["O", 0.8479, 0.0843, 0.8185], ["O", 0.8837, 0.2568, 0.6377], ["O", 0.9199, 0.4366, 0.58], ["O", 0.5132, 0.2493, 0.9443], ["Al", 0.5028, 0.951, 0.6267], ["O", 0.0619, 0.0073, 0.9025], ["O", 0.2807, 0.5017, 0.6977], ["O", 0.6404, 0.6168, 0.4366], ["Hf", 0.5427, 0.2473, 0.6777], ["Al", 0.0613, 0.5275, 0.6018], ["O", 0.9258, 0.8823, 0.8449], ["Al", 0.994, 0.7974, 0.6076], ["O", 0.6925, 0.4651, 0.553], ["O", 0.5288, 0.4548, 0.8867], ["O", 0.3959, 0.3128, 0.6558], ["Hf", 0.2044, 0.8491, 0.9212], ["O", 0.9849, 0.658, 0.5763], ["Al", 0.4369, 0.7792, 0.7029], ["O", 0.8369, 0.9101, 0.9747], ["O", 0.1498, 0.8297, 0.6087], ["Hf", 0.8816, 0.5441, 0.7938], ["O", 0.0372, 0.631, 0.8228], ["O", 0.7099, 0.2767, 0.7174], ["Hf", 0.2321, 0.6326, 0.819], ["O", 0.1288, 0.6193, 0.9837], ["Hf", 0.4388, 0.2332, 0.7835], ["O", 0.0857, 0.3224, 0.6931], ["Hf", 0.128, 0.1711, 0.7247], ["O", 0.8255, 0.3634, 0.7837], ["O", 0.4888, 0.6428, 0.7284], ["Hf", 0.8784, 0.3706, 0.9096], ["O", 0.5277, 0.421, 0.4481], ["O", 0.7028, 0.6624, 0.5912], ["O", 0.4304, 0.4353, 0.569], ["O", 0.8389, 0.4667, 0.6932], ["O", 0.11, 0.9437, 0.8018], ["Al", 0.4008, 0.5094, 0.7355], ["O", 0.5913, 0.9696, 0.8121], ["Hf", 0.5428, 0.5779, 0.5705], ["Al", 0.6676, 0.3881, 0.7611], ["O", 0.6347, 0.918, 0.5971], ["O", 0.9011, 0.906, 0.584], ["O", 0.2163, 0.0097, 0.725], ["Hf", 0.7186, 0.7855, 0.6379], ["O", 0.7834, 0.7177, 0.9111], ["O", 0.9968, 0.4962, 0.9088], ["Hf", 0.2785, 0.9127, 0.7774], ["O", 0.3522, 0.7887, 0.8213], ["O", 0.0773, 0.4393, 0.7777], ["Hf", 0.6376, 0.1149, 0.9144], ["O", 0.5396, 0.8288, 0.664], ["Al", 0.5724, 0.9801, 0.7514], ["O", 0.6481, 0.8265, 0.7548], ["Al", 0.649, 0.6754, 0.7404], ["O", 0.0359, 0.5599, 0.6594], ["Hf", 0.173, 0.3245, 0.816], ["O", 0.5037, 0.1307, 0.7358], ["O", 0.3815, 0.3709, 0.9868], ["O", 0.7281, 0.6748, 0.6915], ["O", 0.1685, 0.1598, 0.8522], ["Hf", 0.7857, 0.314, 0.5722], ["O", 0.1604, 0.1252, 0.6569], ["O", 0.0316, 0.7961, 0.9473], ["Al", 0.7151, 0.0414, 0.6184], ["O", 0.7629, 0.4854, 0.8645], ["Al", 0.909, 0.0381, 0.5544], ["O", 0.3702, 0.2728, 0.8453], ["O", 0.0141, 0.1458, 0.5718], ["O", 0.7194, 0.2646, 0.8912], ["O", 0.9653, 0.622, 0.739], ["Al", 0.885, 0.616, 0.6852], ["O", 0.3005, 0.9507, 0.8822], ["O", 0.7796, 0.714, 0.5024], ["O", 0.6643, 0.0975, 0.9769], ["O", 0.8239, 0.7181, 0.8019], ["O", 0.9328, 0.509, 0.4936], ["O", 0.7879, 0.2685, 0.5089], ["Al", 0.4313, 0.7815, 0.5115], ["O", 0.446, 0.7483, 0.5675], ["O", 0.4867, 0.0703, 0.8848], ["O", 0.2496, 0.478, 0.9402], ["Hf", 0.017, 0.0546, 0.8392], ["O", 0.0268, 0.9122, 0.6713], ["O", 0.9867, 0.2404, 0.8906], ["O", 0.1957, 0.6927, 0.8864], ["Al", 0.9012, 0.9635, 0.6983], ["Al", 0.1146, 0.1632, 0.9157], ["O", 0.5977, 0.3143, 0.808], ["O", 0.3632, 0.0528, 0.8096], ["O", 0.4966, 0.9104, 0.4914], ["Hf", 0.8415, 0.5906, 0.544], ["Hf", 0.7684, 0.9088, 0.8006], ["O", 0.5588, 0.7502, 0.8718], ["Hf", 0.0574, 0.2386, 0.6219], ["O", 0.6649, 0.3269, 0.6345], ["O", 0.3296, 0.5149, 0.7864], ["Hf", 0.3791, 0.3565, 0.9166], ["O", 0.1291, 0.6172, 0.4641], ["O", 0.9332, 0.9979, 0.5004], ["O", 0.3423, 0.7885, 0.9575], ["Hf", 0.6421, 0.6204, 0.9018], ["Al", 0.7874, 0.3406, 0.6713], ["O", 0.2756, 0.205, 0.9185], ["Hf", 0.8453, 0.1844, 0.7639], ["O", 0.2129, 0.5951, 0.5981]]}, "structure_after_r2scan": {"lattice_angstrom": [[11.106, 0.0, 0.0], [0.0, 11.106, 0.0], [0.0, 0.0, 30.723]], "sites_fractional": [["Si", 0.0098, 0.0312, 0.4586], ["Ge", 0.2339, 0.2376, 0.4727], ["Si", 0.015, 0.5255, 0.4538], ["Ge", 0.2177, 0.7392, 0.4494], ["Si", 0.5338, 0.0049, 0.4557], ["Ge", 0.7349, 0.2243, 0.46], ["Si", 0.5115, 0.5671, 0.4538], ["Ge", 0.7508, 0.7305, 0.4473], ["Si", 0.1259, 0.3693, 0.4106], ["Ge", 0.3738, 0.1258, 0.4126], ["Si", 0.1049, 0.8851, 0.4106], ["Ge", 0.3676, 0.639, 0.4048], ["Si", 0.6181, 0.3572, 0.4132], ["Ge", 0.8802, 0.1317, 0.4093], ["Si", 0.6321, 0.8794, 0.4041], ["Ge", 0.8884, 0.6192, 0.3999], ["Si", 0.0039, 0.2543, 0.363], ["Ge", 0.2466, 0.0, 0.3654], ["Si", 0.0062, 0.7552, 0.3607], ["Ge", 0.2446, 0.4972, 0.3635], ["Si", 0.4989, 0.2418, 0.3637], ["Ge", 0.7549, 0.0069, 0.3618], ["Si", 0.5039, 0.7543, 0.3613], ["Ge", 0.7409, 0.4907, 0.3642], ["Si", 0.1223, 0.125, 0.3163], ["Ge", 0.3778, 0.375, 0.3163], ["Si", 0.1223, 0.625, 0.3163], ["Ge", 0.3778, 0.875, 0.3163], ["Si", 0.6223, 0.125, 0.3163], ["Ge", 0.8778, 0.375, 0.3163], ["Si", 0.6223, 0.625, 0.3163], ["Ge", 0.8778, 0.875, 0.3163], ["Si", 0.0027, 0.0, 0.2711], ["Ge", 0.2472, 0.25, 0.2711], ["Si", 0.0027, 0.5, 0.2711], ["Ge", 0.2472, 0.75, 0.2711], ["Si", 0.5027, 0.0, 0.2711], ["Ge", 0.7472, 0.25, 0.2711], ["Si", 0.5027, 0.5, 0.2711], ["Ge", 0.7472, 0.75, 0.2711], ["Si", 0.1223, 0.375, 0.2259], ["Ge", 0.3778, 0.125, 0.2259], ["Si", 0.1223, 0.875, 0.2259], ["Ge", 0.3778, 0.625, 0.2259], ["Si", 0.6223, 0.375, 0.2259], ["Ge", 0.8778, 0.125, 0.2259], ["Si", 0.6223, 0.875, 0.2259], ["Ge", 0.8778, 0.625, 0.2259], ["Si", 0.0027, 0.25, 0.1807], ["Ge", 0.2472, 0.0, 0.1807], ["Si", 0.0027, 0.75, 0.1807], ["Ge", 0.2472, 0.5, 0.1807], ["Si", 0.5027, 0.25, 0.1807], ["Ge", 0.7472, 0.0, 0.1807], ["Si", 0.5027, 0.75, 0.1807], ["Ge", 0.7472, 0.5, 0.1807], ["Si", 0.1223, 0.125, 0.1356], ["Ge", 0.3778, 0.375, 0.1356], ["Si", 0.1223, 0.625, 0.1356], ["Ge", 0.3778, 0.875, 0.1356], ["Si", 0.6223, 0.125, 0.1356], ["Ge", 0.8778, 0.375, 0.1356], ["Si", 0.6223, 0.625, 0.1356], ["Ge", 0.8778, 0.875, 0.1356], ["Si", 0.0056, 0.9989, 0.0921], ["Ge", 0.245, 0.2494, 0.0885], ["Si", 0.9986, 0.5054, 0.0885], ["Ge", 0.2505, 0.7467, 0.0899], ["Si", 0.4988, 0.0034, 0.0915], ["Ge", 0.7454, 0.2511, 0.0908], ["Si", 0.5071, 0.4959, 0.0889], ["Ge", 0.7507, 0.7426, 0.0876], ["Si", 0.1143, 0.3768, 0.0441], ["Ge", 0.3749, 0.1208, 0.042], ["Si", 0.124, 0.8761, 0.0463], ["Ge", 0.3786, 0.6166, 0.0446], ["Si", 0.6271, 0.3719, 0.0412], ["Ge", 0.8879, 0.1326, 0.0503], ["Si", 0.625, 0.8826, 0.0491], ["Ge", 0.8793, 0.621, 0.0354], ["Si", 0.9849, 0.2604, 0.0007], ["Ge", 0.2499, 0.9886, 0.9968], ["Si", 0.0385, 0.7352, 0.9962], ["Ge", 0.2433, 0.4968, 0.9995], ["Si", 0.479, 0.2682, 0.9986], ["Ge", 0.7614, 0.0025, 0.0111], ["Si", 0.476, 0.7189, 0.988], ["Ge", 0.756, 0.4791, 0.9884], ["Al", 0.3145, 0.0921, 0.8724], ["O", 0.201, 0.44, 0.8569], ["O", 0.2384, 0.2436, 0.7708], ["O", 0.5463, 0.8359, 0.0069], ["O", 0.8909, 0.7303, 0.6486], ["Hf", 0.0071, 0.758, 0.7864], ["O", 0.7114, 0.0235, 0.7487], ["O", 0.6268, 0.1055, 0.4733], ["O", 0.7268, 0.9693, 0.8979], ["O", 0.7761, 0.9495, 0.6628], ["O", 0.4242, 0.885, 0.7383], ["Al", 0.1374, 0.5288, 0.9004], ["Hf", 0.3054, 0.7289, 0.6102], ["O", 0.5703, 0.0808, 0.6454], ["O", 0.0554, 0.1822, 0.9653], ["O", 0.2785, 0.7797, 0.4996], ["O", 0.6737, 0.5203, 0.7658], ["O", 0.1887, 0.7331, 0.7657], ["Hf", 0.1107, 0.4791, 0.7149], ["O", 0.4357, 0.587, 0.6271], ["Hf", 0.4702, 0.8805, 0.8568], ["O", 0.2893, 0.7696, 0.6756], ["O", 0.0124, 0.1737, 0.7862], ["O", 0.9366, 0.1033, 0.7137], ["O", 0.8813, 0.3393, 0.973], ["O", 0.4929, 0.6242, 0.5029], ["O", 0.7764, 0.1211, 0.5795], ["Hf", 0.8701, 0.8728, 0.9146], ["O", 0.1248, 0.1157, 0.4677], ["O", 0.4873, 0.3632, 0.7359], ["Al", 0.6222, 0.3624, 0.8626], ["Hf", 0.197, 0.9401, 0.659], ["O", 0.8991, 0.8762, 0.7484], ["O", 0.1495, 0.3754, 0.6051], ["Hf", 0.3258, 0.436, 0.619], ["O", 0.5684, 0.6293, 0.9636], ["O", 0.3502, 0.939, 0.6204], ["O", 0.8271, 0.0588, 0.8164], ["O", 0.8809, 0.2726, 0.6402], ["O", 0.9192, 0.4346, 0.5794], ["O", 0.4993, 0.2338, 0.9464], ["Al", 0.5027, 0.9395, 0.6276], ["O", 0.0021, 0.0215, 0.9005], ["O", 0.2773, 0.4875, 0.6898], ["O", 0.6392, 0.6158, 0.4371], ["Hf", 0.5347, 0.2328, 0.6794], ["Al", 0.0567, 0.5211, 0.601], ["O", 0.9113, 0.8583, 0.8408], ["Al", 0.9912, 0.8007, 0.6101], ["O", 0.6891, 0.4605, 0.5537], ["O", 0.5064, 0.437, 0.891], ["O", 0.3932, 0.2933, 0.6519], ["Hf", 0.2207, 0.8075, 0.9269], ["O", 0.9808, 0.6549, 0.5775], ["Al", 0.4304, 0.7649, 0.7009], ["O", 0.8453, 0.908, 0.9766], ["O", 0.1502, 0.8251, 0.6062], ["Hf", 0.8655, 0.5096, 0.7755], ["O", 0.0611, 0.6264, 0.8248], ["O", 0.7008, 0.2643, 0.7201], ["Hf", 0.2399, 0.6255, 0.8181], ["O", 0.151, 0.6433, 0.9838], ["Hf", 0.413, 0.2121, 0.7893], ["O", 0.0854, 0.3118, 0.6962], ["Hf", 0.1148, 0.1556, 0.7268], ["O", 0.7991, 0.3358, 0.7879], ["O", 0.4794, 0.6271, 0.7243], ["Hf", 0.8703, 0.38, 0.9066], ["O", 0.5228, 0.4215, 0.4482], ["O", 0.6982, 0.6592, 0.5897], ["O", 0.4299, 0.4271, 0.5676], ["O", 0.8497, 0.4566, 0.7077], ["O", 0.1056, 0.9187, 0.8028], ["Al", 0.3907, 0.4934, 0.7303], ["O", 0.5837, 0.9412, 0.8121], ["Hf", 0.5364, 0.5686, 0.5697], ["Al", 0.6409, 0.3651, 0.7639], ["O", 0.6324, 0.9089, 0.5967], ["O", 0.8941, 0.9023, 0.5851], ["O", 0.205, 0.995, 0.7254], ["Hf", 0.7154, 0.7766, 0.6378], ["O", 0.7908, 0.7128, 0.9131], ["O", 0.9864, 0.5065, 0.9099], ["Hf", 0.2737, 0.898, 0.7772], ["O", 0.3546, 0.7763, 0.821], ["O", 0.0384, 0.4187, 0.7777], ["Hf", 0.6286, 0.1067, 0.9167], ["O", 0.538, 0.8148, 0.6631], ["Al", 0.5598, 0.9659, 0.7529], ["O", 0.6413, 0.8031, 0.7525], ["Al", 0.6375, 0.6525, 0.7365], ["O", 0.0265, 0.5357, 0.6594], ["Hf", 0.1235, 0.306, 0.8212], ["O", 0.4929, 0.1182, 0.7398], ["O", 0.3745, 0.3685, 0.9863], ["O", 0.7264, 0.6493, 0.6894], ["O", 0.1555, 0.1325, 0.8517], ["Hf", 0.784, 0.3132, 0.5742], ["O", 0.1538, 0.119, 0.6594], ["O", 0.038, 0.7998, 0.9463], ["Al", 0.7132, 0.0307, 0.6189], ["O", 0.7403, 0.4753, 0.8695], ["Al", 0.9086, 0.0365, 0.5566], ["O", 0.3746, 0.2418, 0.8534], ["O", 0.0144, 0.1421, 0.5758], ["O", 0.7099, 0.2543, 0.8917], ["O", 0.9812, 0.6211, 0.735], ["Al", 0.8906, 0.6066, 0.6842], ["O", 0.2799, 0.9276, 0.8859], ["O", 0.7762, 0.7133, 0.503], ["O", 0.6681, 0.0954, 0.9781], ["O", 0.8285, 0.6835, 0.7936], ["O", 0.9255, 0.5062, 0.4938], ["O", 0.7902, 0.2665, 0.5114], ["Al", 0.4286, 0.7794, 0.5127], ["O", 0.4437, 0.745, 0.5676], ["O", 0.4743, 0.0408, 0.8909], ["O", 0.2356, 0.4637, 0.94], ["Hf", 0.9996, 0.0296, 0.8354], ["O", 0.0239, 0.9041, 0.666], ["O", 0.9989, 0.2748, 0.8777], ["O", 0.2142, 0.6656, 0.8873], ["Al", 0.9015, 0.9509, 0.6972], ["Al", 0.0932, 0.1588, 0.9104], ["O", 0.5714, 0.3042, 0.8113], ["O", 0.3571, 0.0365, 0.8129], ["O", 0.4937, 0.9087, 0.4919], ["Hf", 0.8364, 0.5884, 0.545], ["Hf", 0.7624, 0.8797, 0.795], ["O", 0.5577, 0.7368, 0.8752], ["Hf", 0.0532, 0.2374, 0.6256], ["O", 0.6576, 0.3297, 0.6408], ["O", 0.2957, 0.5029, 0.7757], ["Hf", 0.3626, 0.3394, 0.9158], ["O", 0.1229, 0.6163, 0.466], ["O", 0.9325, 0.0018, 0.5012], ["O", 0.3748, 0.7704, 0.9547], ["Hf", 0.6511, 0.6145, 0.9058], ["Al", 0.7829, 0.34, 0.6767], ["O", 0.2549, 0.1846, 0.9195], ["Hf", 0.8254, 0.1621, 0.7637], ["O", 0.2095, 0.5837, 0.598]]}, "definitions": "The barrier for holes is the channel's valence edge less the insulator's, and that for electrons is the insulator's conduction edge less the channel's. By our own rule, the glass's valence edge passes over one filled level for every 20 anions, which in oxides usually puts it 0.2 to 0.7 eV under the highest, and with nitrogen can put it further. Its conduction edge passes over up to as many empty levels that are spread over fewer than ten atoms.", "run_times": ["r²SCAN and HSE06 on the channel's crystal in our DFT code (8 atoms): 40 s on 16 vCPUs (AMD EPYC).", "melt, quench and vibrations of the glass with PET-MAD, 6 runs (112 atoms): 1,629 to 2,533 s each on 4 vCPUs (AMD EPYC).", "r²SCAN relaxation of the glass in our DFT code, 6 runs (112 atoms): 223 to 724 s each on 16 vCPUs (AMD EPYC, Intel Xeon).", "levels of the glass in our DFT code, once with HSE06 and twice with dielectric-dependent PBE0, 6 runs (112 atoms): 414 to 774 s each on 16 vCPUs (AMD EPYC, Intel Xeon).", "melt and quench of the insulator on the channel with PET-MAD, 4 runs (230 atoms): 605 to 2,237 s each on 16 vCPUs (AMD EPYC, Intel Xeon).", "r²SCAN dynamics of the stack in our DFT code, 156 runs (230 atoms): 985 to 4,867 s each on 16 vCPUs (AMD EPYC, Intel Xeon).", "r²SCAN relaxation of the stack in our DFT code, 8 runs (230 atoms): 220 to 393 s each on 16 vCPUs (AMD EPYC)."]}